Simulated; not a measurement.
{"material": "amorphous Ti₆₈La₃₂ oxide", "nominal_atomic_percent": {"La": 11.27, "O": 64.79, "Ti": 23.94}, "how_its_cells_were_made": "The learned potential PET-MAD-S 1.6 cooled 6 melts of about 100 atoms (starting temperature 3200 to 3800 K) at 70 to 84 K/ps, with its pressure corrected to DFT's, to 45% of their starting temperature, and then to 300 K in a few ps. VASP, in r²SCAN+rVV10 without spin, then relaxed each glass's atoms and volume at 0 K. Springs kept the hot anions from pairing. So fast a quench leaves more disorder than a real glass has, and the composition may really crystallise or unmix.", "cell": "Number 5 of 6. One cell's values scatter about the glass's.", "atoms_in_the_cell": {"La": 10, "O": 63, "Ti": 24}, "structure": {"method": "A learned potential's quench, last relaxed in r²SCAN+rVV10 by our DFT code.", "cubic_cell_side_angstrom": 10.617, "positions_angstrom": {"La": [[9.3, 7.36, 3.54], [0.37, 6.04, 7.28], [0.85, 5.05, 0.78], [0.86, 10.3, 7.11], [8.35, 3.65, 9.07], [7.95, 0.1, 10.4], [4.49, 10.42, 4.53], [3.64, 10.58, 10.57], [3.47, 3.36, 5.32], [7.42, 3.55, 5.34]], "O": [[4.13, 8.75, 6.25], [7.4, 1.84, 7.18], [6.94, 6.31, 9.63], [8.55, 9.11, 2.17], [1.94, 10.22, 4.96], [1.96, 6.13, 9.67], [8.84, 9.57, 4.88], [5.79, 9.84, 9.28], [9.99, 1.27, 6.25], [10.22, 7.33, 0.78], [9.43, 1.63, 9.47], [1.53, 7.12, 5.0], [4.27, 8.01, 3.97], [2.26, 4.03, 2.71], [5.48, 2.18, 4.25], [2.99, 1.59, 3.53], [7.03, 5.43, 4.01], [8.08, 1.12, 1.94], [10.14, 2.92, 1.22], [7.54, 3.33, 2.83], [3.18, 9.74, 2.39], [6.6, 10.01, 6.2], [3.34, 9.4, 8.48], [5.33, 3.35, 6.65], [8.02, 1.3, 4.46], [6.98, 7.98, 4.6], [5.31, 4.45, 8.92], [2.07, 1.62, 1.03], [4.67, 0.7, 6.96], [9.88, 3.88, 7.07], [4.91, 8.4, 0.69], [5.39, 6.42, 2.4], [1.29, 4.44, 5.34], [8.9, 9.71, 7.4], [3.98, 2.07, 9.1], [4.94, 1.62, 1.13], [1.8, 2.1, 6.7], [3.5, 4.12, 0.11], [0.12, 5.64, 3.01], [9.61, 5.58, 9.6], [9.69, 3.33, 4.36], [0.64, 9.06, 2.76], [2.09, 8.68, 0.13], [2.7, 6.76, 7.33], [7.47, 5.06, 7.28], [0.07, 1.09, 3.22], [4.49, 6.91, 9.11], [6.54, 7.93, 7.69], [8.09, 6.06, 1.61], [0.78, 8.24, 8.28], [0.98, 3.27, 9.6], [6.13, 10.56, 2.92], [1.53, 0.84, 9.13], [5.25, 6.29, 6.14], [6.83, 4.12, 0.42], [9.2, 7.13, 6.09], [6.48, 2.08, 9.57], [5.09, 3.69, 2.13], [3.58, 5.59, 4.57], [7.78, 8.43, 10.33], [2.47, 6.7, 2.19], [10.4, 10.46, 0.38], [2.82, 4.22, 7.83]], "Ti": [[5.74, 6.73, 4.31], [5.98, 8.0, 9.87], [5.29, 3.27, 10.59], [1.59, 0.01, 3.29], [8.31, 0.51, 6.18], [6.59, 4.97, 2.16], [3.54, 5.2, 9.21], [6.08, 5.95, 7.83], [3.31, 7.12, 5.7], [7.97, 8.43, 6.38], [3.19, 2.66, 2.03], [9.4, 2.31, 2.78], [8.54, 6.73, 10.6], [0.34, 1.63, 10.46], [5.22, 9.53, 7.45], [5.54, 2.06, 7.83], [7.91, 10.27, 3.32], [0.14, 2.99, 5.83], [2.26, 2.52, 8.48], [6.22, 1.97, 2.64], [2.41, 7.92, 8.99], [0.47, 8.88, 0.98], [3.81, 7.88, 2.17], [1.73, 5.67, 3.8]]}}, "density": {"method": "The volume that VASP's r²SCAN+rVV10 gave after the learned potential's quench.", "known_error": "It was 4% from the measured density (root mean square) in 45 oxide glasses and dense films.", "g_per_cm3": 4.92}, "thermal_conductivity": {"method": "Calculated by the harmonic theory of Allen and Feldman, in r²SCAN+rVV10 without spin, by our plane-wave PAW DFT code. That relaxed the cell's atoms again at its volume, to 0.003 eV/Å, and found its force constants by perturbation theory, at 500 eV and Γ. They were interpolated to 4×4×4 wavevectors, with the long-ranged forces of the Born charges. A mode's diffusivity sums its couplings to the others by the heat flux, and we gave that sum's delta function a Gaussian's standard deviation of 1.2 meV, which is four spacings of the lower half of the modes. The modes have Bose–Einstein statistics, and the structure is frozen at every temperature. Anharmonicity, the long free paths of sound waves, any electrons' heat and a film's interfaces are left out.", "known_error": "It usually reads low, and it failed its check on films. For about 55 bulk oxide glasses at room temperature, it gave a median 0.8 of the measured value, and 0.65 to 1.1 for eight in ten. About a quarter of those were measured as diffusivities, which we multiplied by our own heat capacities. For 19 oxide and nitride films the median was 0.8 too, but that range was 0.5 to 1.6, and it predicted the changes between one laboratory's films no better than assuming none. In–Zn and In–Ga–Zn oxides read 0.45 to 0.75, and no oxide of Hf or Zr could be checked. Other temperatures are nearly unchecked, and the cold values can be much lower still, as Si₃N₄'s was at 100 K.", "cautions": ["Some of these results are doubtful; see the notes after them."], "at_300_k_w_per_m_k": 0.967, "along_x_y_and_z_at_300_k_w_per_m_k": [0.903, 1.02, 0.976], "by_temperature_w_per_m_k": {"100 K": 0.446, "150 K": 0.642, "200 K": 0.787, "250 K": 0.892, "300 K": 0.967, "400 K": 1.06, "500 K": 1.11, "600 K": 1.15}, "notes_on_the_results": {"cautions": ["In this cell, some interpolated modes away from Γ are imaginary, and are left out."]}}, "dielectric_response": {"method": "Perturbation theory in r²SCAN+rVV10 by our DFT code, on a shifted 2×2×2 mesh, with the ions' part from the harmonic modes at Γ. One soft mode can dominate that part in a cell.", "known_error": "These weren't themselves checked against measurements. In 356 oxide cells both constants were a median 2% above those of a method in VASP, whose static constant erred by about 25% against measured oxides. That one was 1.6 to 1.8 times too high for five of nine films with much La or Zr, and only 0.4 to 0.6 of the four highest measured constants, those of Nb₂O₅, SrTa₂O₆, LaLuO₃ and a bismuth borate.", "electronic_dielectric_constant": 5.08, "static_dielectric_constant": 29.5, "mean_born_charges_e": {"La": 4.49, "O": -2.59, "Ti": 4.94}}, "run_times": ["r²SCAN+rVV10 relaxation, perturbation theory with a field and Allen–Feldman sums in our DFT code (97 atoms): 595 s on 16 vCPUs (AMD EPYC)."]}